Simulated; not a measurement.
{"formula": "Lu4MnS7", "space_group": "Cm", "property": "band gap", "method": {"name": "HSE06, without phonons or spin–orbit coupling", "program": "dft", "known_error": "In our tests on eight chalcogenides of divalent manganese, HSE06 missed the measured gap by 0.3 eV on average, and was about 1 eV too narrow in the one oxide."}, "notes": ["Whether the gap is direct is judged in the zone of the magnetic cell, which is twice as large as the crystal's primitive cell and folds its bands.", "The remaining notes are on the crystal's structure and ground state.", "r²SCAN can choose the wrong magnetic order, or give one to a crystal that really has none."], "structure": {"cell": {"a": 12.327, "b": 3.714, "c": 11.298, "beta": 104.73}, "sites": [["Lu", "2a", 0, 0, 0], ["Lu", "2a", 0.1133, 0, 0.4351], ["Lu", "2a", 0.3057, 0, 0.2022], ["Lu", "2a", 0.6942, 0, 0.8029], ["Mn", "2a", 0.8856, 0, 0.5839], ["S", "2a", 0.0367, 0, 0.7832], ["S", "2a", 0.2638, 0, 0.6509], ["S", "2a", 0.3402, 0, 0.9537], ["S", "2a", 0.4953, 0, 0.5052], ["S", "2a", 0.6593, 0, 0.0562], ["S", "2a", 0.742, 0, 0.3627], ["S", "2a", 0.9619, 0, 0.2192]], "relaxed_in": "r²SCAN", "starting_structure": "a calculated one from the Materials Project"}, "values": {"band_gap_eV": 1.83, "gap_type": "indirect", "least_direct_gap_eV": 2.09}, "ground_state": {"method": "r²SCAN", "program": "dft", "energy_above_hull_meV_per_atom": 48, "band_gap_eV": 1.21, "magnetic_order": "antiferromagnetic"}, "run_times": {"this_property": ["HSE06 single point with band energies (24 atoms, 18 k-points, bands at 7 k-points, spin-polarised): 1.8 min on 32 vCPUs (Intel Xeon)."]}}